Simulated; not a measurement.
{"series": "Single H atoms in oxygen vacancies in amorphous In–Ga–Zn oxide (In:Ga:Zn = 1:3:6)", "what_changes": "the site, named by the metals about the O that was taken out", "about": "These values are gathered from the members' own records, and the series may have further members that aren't given here. A pair of members is compared in the methods that have both. The methods disagree on it if two put it in opposite orders, each by more than any stated margin, and it's otherwise too close to tell if one is within that margin. Signs are counted likewise. A percentage is null where the mean size is within the margin. Agreement between methods doesn't show that they're right.", "quantities": [{"quantity": "the level (+1/−1) from the conduction edge, in eV", "methods_and_checks": ["Plane-wave PAW DFT, in periodic amorphous cells of about 72 metal atoms that a learned potential quenched and r²SCAN relaxed. r²SCAN found the structures, and the hybrids are single points there. DD-PBE0 has 1/ε∞ of exact exchange, and HISS is a double range-separated hybrid. \"HSE06, relaxed\" is no single point, but has each structure converged again in HSE06. At each charge DFT relaxed starting structures about the site, and for a full shell that stayed there a learned potential proposed more. The lowest form at the site was taken, which needn't be the lowest in the cell. Where hops were searched, it then settled, step by step, into any lower minimum that it reaches with its electrons kept, either over less than 0.2 eV or, if that minimum is no hop away, by a way no higher than its lowest hop. Values are for the settled form unless they say otherwise. Only forms with the H on metal were searched, and a hydroxyl beside trapped electrons may lie lower. Further electrons count as the defect's if a metal within 4.2 Å of the H has a good share of them, so their trap may be a new bond beside it. Some starts at −1 moved metals or an O by 1 to 3 Å to make room for one, and how fast such a form arises is unknown. The learned potential followed up only the first round of those starts, and only where that gave a new or lower form. A formation energy has the Fermi level at the conduction edge, counts O from ½O₂ and H from ½H₂ at rest, and has Kumagai and Oba's correction for a charge's images. A level (q/q′) is the Fermi level at which those charges tie. Levels are counted from the same method's conduction edge in the perfect cell, with its atoms at rest, so a negative one is in the gap and a positive one in the band. A site that has no such form, as one that traps nothing, has no value. From each method's conduction edge, 29 levels lay on average 0.57 eV higher in r²SCAN than in the RPA with G₀W₀'s edge, and 0.40 higher in HSE06 (19 and 14% of G₀W₀'s gap). DD-PBE0's and HISS's differed from the RPA's by 2 and 5% of it (root mean squares), though their gaps are 17% wider. In a larger sample r²SCAN's offset from the RPA was about 60% greater in Ga₂O₃ than in In-rich films, and HSE06's 35% (from seven and eight levels), so both probably understate a fall in levels with Ga. Shallow forms may ionise in a larger cell, and are commonest in films with little Ga. We found no measured thermodynamic level or formation energy of this defect in an amorphous film, so those and their trends with composition are unchecked. In crystalline ZnO, r²SCAN makes H on an O site a shallow donor, as is observed. Five of hydrogen's harmonic wavenumbers in crystalline ZnO and In₂O₃ were 5.3% from measured ones in r²SCAN (root mean square, with the stretches' anharmonicity taken out), which just misses our bar of 5%. This defect's two were 8% low and 5% high. HSE06's gap of amorphous InGaZnO₄ is 21% under measured ones, and DD-PBE0's and HISS's are 8 to 9% over."], "members": [{"member": "cell 1, site 138 (Ga2Zn2)", "r²SCAN": 0.41, "HSE06": 0.17, "DD-PBE0": -0.27, "HISS": -0.09, "HSE06, relaxed": 0.13}, {"member": "cell 1, site 139 (InGaZn)", "note": "Its trapped form is shallow in r²SCAN.", "r²SCAN": 0.52, "HSE06": 0.29, "DD-PBE0": -0.16, "HISS": -0.02, "HSE06, relaxed": 0.25}, {"member": "cell 1, site 88 (Ga2Zn)", "r²SCAN": 0.57, "HSE06": 0.37, "DD-PBE0": -0.06, "HISS": 0.11, "HSE06, relaxed": 0.34}, {"member": "cell 2, site 127 (GaZn3)", "r²SCAN": 0.58, "HSE06": 0.39, "DD-PBE0": -0.03, "HISS": 0.13, "HSE06, relaxed": 0.31}, {"member": "cell 2, site 146 (GaZn2)", "r²SCAN": 0.67, "HSE06": 0.4, "DD-PBE0": -0.07, "HISS": -0.01, "HSE06, relaxed": 0.37}, {"member": "cell 2, site 80 (InGaZn2)", "r²SCAN": 0.62, "HSE06": 0.4, "DD-PBE0": -0.03, "HISS": 0.12, "HSE06, relaxed": 0.37}, {"member": "cell 3, site 112 (GaZn3)", "r²SCAN": 0.45, "HSE06": 0.22, "DD-PBE0": -0.23, "HISS": -0.14, "HSE06, relaxed": 0.19}, {"member": "cell 3, site 120 (GaZn3)", "note": "Its trapped form is shallow in r²SCAN.", "r²SCAN": 0.76, "HSE06": 0.58, "DD-PBE0": 0.17, "HISS": 0.4, "HSE06, relaxed": 0.54}, {"member": "cell 3, site 127 (InZn2)", "r²SCAN": 0.62, "HSE06": 0.42, "DD-PBE0": 0.02, "HISS": 0.28, "HSE06, relaxed": 0.4}, {"member": "cell 4, site 108 (InGa2Zn)", "r²SCAN": 0.68, "HSE06": 0.43, "DD-PBE0": 0.0, "HISS": 0.15, "HSE06, relaxed": 0.37}, {"member": "cell 4, site 70 (Ga2Zn2)", "note": "Its defect led to a lower form of the cell.", "r²SCAN": 0.49, "HSE06": 0.25, "DD-PBE0": -0.17, "HISS": 0.01, "HSE06, relaxed": 0.22}, {"member": "cell 4, site 91 (In2GaZn)", "note": "Its trapped form is shallow in r²SCAN.", "r²SCAN": 0.92, "HSE06": 0.66, "DD-PBE0": 0.21, "HISS": 0.31, "HSE06, relaxed": 0.64}, {"member": "cell 5, site 100 (GaZn3)", "r²SCAN": 1.01, "HSE06": 0.8, "DD-PBE0": 0.37, "HISS": 0.53, "HSE06, relaxed": 0.77}, {"member": "cell 5, site 106 (GaZn3)", "r²SCAN": 0.75, "HSE06": 0.49, "DD-PBE0": 0.04, "HISS": 0.11, "HSE06, relaxed": 0.46}, {"member": "cell 5, site 132 (InGaZn2)", "r²SCAN": 0.78, "HSE06": 0.53, "DD-PBE0": 0.08, "HISS": 0.12, "HSE06, relaxed": 0.51}, {"member": "cell 6, site 124 (GaZn2)", "r²SCAN": 0.78, "HSE06": 0.57, "DD-PBE0": 0.14, "HISS": 0.3, "HSE06, relaxed": 0.54}, {"member": "cell 6, site 73 (Ga2Zn2)", "note": "Its trapped form is shallow in r²SCAN.", "r²SCAN": 0.64, "HSE06": 0.47, "DD-PBE0": 0.05, "HISS": 0.22, "HSE06, relaxed": 0.44}, {"member": "cell 6, site 96 (In3Zn)", "note": "Its trapped form is shallow in r²SCAN.", "r²SCAN": 0.7, "HSE06": 0.48, "DD-PBE0": 0.06, "HISS": 0.18, "HSE06, relaxed": 0.45}, {"member": "cell 7, site 102 (GaZn3)", "r²SCAN": 0.48, "HSE06": 0.24, "DD-PBE0": -0.19, "HISS": -0.06, "HSE06, relaxed": 0.21}, {"member": "cell 7, site 73 (Zn4)", "r²SCAN": 0.73, "HSE06": 0.51, "DD-PBE0": 0.1, "HISS": 0.32, "HSE06, relaxed": 0.49}, {"member": "cell 7, site 91 (Zn4)", "r²SCAN": 0.81, "HSE06": 0.61, "DD-PBE0": 0.2, "HISS": 0.46, "HSE06, relaxed": 0.59}, {"member": "cell 8, site 103 (Ga2Zn)", "note": "Its trapped form is shallow in r²SCAN.", "r²SCAN": 0.39, "HSE06": 0.16, "DD-PBE0": -0.27, "HISS": -0.1, "HSE06, relaxed": 0.13}, {"member": "cell 8, site 132 (GaZn3)", "note": "Its trapped form is shallow in r²SCAN.", "r²SCAN": 0.89, "HSE06": 0.7, "DD-PBE0": 0.27, "HISS": 0.41, "HSE06, relaxed": 0.67}, {"member": "cell 8, site 78 (GaZn3)", "r²SCAN": 0.71, "HSE06": 0.53, "DD-PBE0": 0.11, "HISS": 0.26, "HSE06, relaxed": 0.51}], "agreement": {"margin": 0.05, "all methods": {"on_each_member's_sign": {"agree": 10, "disagree": 8, "too_close_to_tell": 6}, "on_each_pair's_order": {"agree": 187, "disagree": 12, "too_close_to_tell": 77}}, "HSE06 against r²SCAN": {"on_each_member's_sign": {"agree": 24, "disagree": 0}, "on_each_pair's_order": {"agree": 218, "disagree": 0, "too_close_to_tell": 58}, "mean_difference": -0.22, "mean_absolute_difference_as_percent_of_the_mean_size": 33.1, "mean_absolute_difference_in_changes_between_members_as_percent_of_their_mean_size": 17.4}, "DD-PBE0 against r²SCAN": {"on_each_member's_sign": {"agree": 10, "disagree": 8, "too_close_to_tell": 6}, "on_each_pair's_order": {"agree": 212, "disagree": 0, "too_close_to_tell": 64}, "mean_difference": -0.651, "mean_absolute_difference_as_percent_of_the_mean_size": 97.9, "mean_absolute_difference_in_changes_between_members_as_percent_of_their_mean_size": 25.7}, "HISS against r²SCAN": {"on_each_member's_sign": {"agree": 17, "disagree": 4, "too_close_to_tell": 3}, "on_each_pair's_order": {"agree": 188, "disagree": 12, "too_close_to_tell": 76}, "mean_difference": -0.498, "mean_absolute_difference_as_percent_of_the_mean_size": 74.9, "mean_absolute_difference_in_changes_between_members_as_percent_of_their_mean_size": 55.8}, "HSE06, relaxed against r²SCAN": {"on_each_member's_sign": {"agree": 24, "disagree": 0}, "on_each_pair's_order": {"agree": 219, "disagree": 0, "too_close_to_tell": 57}, "mean_difference": -0.253, "mean_absolute_difference_as_percent_of_the_mean_size": 38.0, "mean_absolute_difference_in_changes_between_members_as_percent_of_their_mean_size": 18.6}}}, {"quantity": "the level (+1/−1) from the conduction edge once each charge has made the most downhill of its lowest few hops, if any, in eV", "methods_and_checks": ["Plane-wave PAW DFT, in periodic amorphous cells of about 72 metal atoms that a learned potential quenched and r²SCAN relaxed. r²SCAN found the structures, and the hybrids are single points there. DD-PBE0 has 1/ε∞ of exact exchange, and HISS is a double range-separated hybrid. \"HSE06, relaxed\" is no single point, but has each structure converged again in HSE06. At each charge DFT relaxed starting structures about the site, and for a full shell that stayed there a learned potential proposed more. The lowest form at the site was taken, which needn't be the lowest in the cell. Where hops were searched, it then settled, step by step, into any lower minimum that it reaches with its electrons kept, either over less than 0.2 eV or, if that minimum is no hop away, by a way no higher than its lowest hop. Values are for the settled form unless they say otherwise. Only forms with the H on metal were searched, and a hydroxyl beside trapped electrons may lie lower. Further electrons count as the defect's if a metal within 4.2 Å of the H has a good share of them, so their trap may be a new bond beside it. Some starts at −1 moved metals or an O by 1 to 3 Å to make room for one, and how fast such a form arises is unknown. The learned potential followed up only the first round of those starts, and only where that gave a new or lower form. A formation energy has the Fermi level at the conduction edge, counts O from ½O₂ and H from ½H₂ at rest, and has Kumagai and Oba's correction for a charge's images. A level (q/q′) is the Fermi level at which those charges tie. Levels are counted from the same method's conduction edge in the perfect cell, with its atoms at rest, so a negative one is in the gap and a positive one in the band. A site that has no such form, as one that traps nothing, has no value. From each method's conduction edge, 29 levels lay on average 0.57 eV higher in r²SCAN than in the RPA with G₀W₀'s edge, and 0.40 higher in HSE06 (19 and 14% of G₀W₀'s gap). DD-PBE0's and HISS's differed from the RPA's by 2 and 5% of it (root mean squares), though their gaps are 17% wider. In a larger sample r²SCAN's offset from the RPA was about 60% greater in Ga₂O₃ than in In-rich films, and HSE06's 35% (from seven and eight levels), so both probably understate a fall in levels with Ga. Shallow forms may ionise in a larger cell, and are commonest in films with little Ga. We found no measured thermodynamic level or formation energy of this defect in an amorphous film, so those and their trends with composition are unchecked. In crystalline ZnO, r²SCAN makes H on an O site a shallow donor, as is observed. Five of hydrogen's harmonic wavenumbers in crystalline ZnO and In₂O₃ were 5.3% from measured ones in r²SCAN (root mean square, with the stretches' anharmonicity taken out), which just misses our bar of 5%. This defect's two were 8% low and 5% high. HSE06's gap of amorphous InGaZnO₄ is 21% under measured ones, and DD-PBE0's and HISS's are 8 to 9% over."], "members": [{"member": "cell 1, site 138 (Ga2Zn2)", "r²SCAN": 0.65, "HSE06": 0.47, "DD-PBE0": 0.02, "HISS": 0.15, "HSE06, relaxed": 0.44}, {"member": "cell 1, site 139 (InGaZn)", "note": "Its trapped form is shallow in r²SCAN.", "r²SCAN": 0.52, "HSE06": 0.29, "DD-PBE0": -0.16, "HISS": -0.02, "HSE06, relaxed": 0.25}, {"member": "cell 1, site 88 (Ga2Zn)", "r²SCAN": 0.57, "HSE06": 0.37, "DD-PBE0": -0.06, "HISS": 0.11, "HSE06, relaxed": 0.34}, {"member": "cell 2, site 127 (GaZn3)", "r²SCAN": 0.58, "HSE06": 0.39, "DD-PBE0": -0.03, "HISS": 0.13, "HSE06, relaxed": 0.31}, {"member": "cell 2, site 146 (GaZn2)", "r²SCAN": 0.99, "HSE06": 0.76, "DD-PBE0": 0.29, "HISS": 0.34, "HSE06, relaxed": 0.76}, {"member": "cell 2, site 80 (InGaZn2)", "r²SCAN": 0.74, "HSE06": 0.54, "DD-PBE0": 0.09, "HISS": 0.17, "HSE06, relaxed": 0.52}, {"member": "cell 3, site 112 (GaZn3)", "r²SCAN": 0.52, "HSE06": 0.31, "DD-PBE0": -0.15, "HISS": -0.07, "HSE06, relaxed": 0.29}, {"member": "cell 3, site 120 (GaZn3)", "note": "Its trapped form is shallow in r²SCAN.", "r²SCAN": 0.76, "HSE06": 0.58, "DD-PBE0": 0.17, "HISS": 0.4, "HSE06, relaxed": 0.54}, {"member": "cell 3, site 127 (InZn2)", "r²SCAN": 0.62, "HSE06": 0.42, "DD-PBE0": 0.02, "HISS": 0.28, "HSE06, relaxed": 0.4}, {"member": "cell 4, site 108 (InGa2Zn)", "r²SCAN": 0.73, "HSE06": 0.49, "DD-PBE0": 0.04, "HISS": 0.1, "HSE06, relaxed": 0.44}, {"member": "cell 4, site 70 (Ga2Zn2)", "note": "Its defect led to a lower form of the cell.", "r²SCAN": 0.49, "HSE06": 0.25, "DD-PBE0": -0.17, "HISS": 0.01, "HSE06, relaxed": 0.22}, {"member": "cell 4, site 91 (In2GaZn)", "note": "Its trapped form is shallow in r²SCAN.", "r²SCAN": 1.08, "HSE06": 0.88, "DD-PBE0": 0.44, "HISS": 0.6}, {"member": "cell 5, site 100 (GaZn3)", "r²SCAN": 1.01, "HSE06": 0.8, "DD-PBE0": 0.37, "HISS": 0.53, "HSE06, relaxed": 0.77}, {"member": "cell 5, site 106 (GaZn3)", "r²SCAN": 0.75, "HSE06": 0.49, "DD-PBE0": 0.04, "HISS": 0.11, "HSE06, relaxed": 0.46}, {"member": "cell 5, site 132 (InGaZn2)", "r²SCAN": 0.87, "HSE06": 0.64, "DD-PBE0": 0.17, "HISS": 0.14, "HSE06, relaxed": 0.62}, {"member": "cell 6, site 124 (GaZn2)", "r²SCAN": 0.78, "HSE06": 0.57, "DD-PBE0": 0.14, "HISS": 0.3, "HSE06, relaxed": 0.54}, {"member": "cell 6, site 73 (Ga2Zn2)", "note": "Its trapped form is shallow in r²SCAN.", "r²SCAN": 0.64, "HSE06": 0.47, "DD-PBE0": 0.05, "HISS": 0.22, "HSE06, relaxed": 0.44}, {"member": "cell 6, site 96 (In3Zn)", "note": "Its trapped form is shallow in r²SCAN.", "r²SCAN": 0.7, "HSE06": 0.48, "DD-PBE0": 0.06, "HISS": 0.18, "HSE06, relaxed": 0.45}, {"member": "cell 7, site 102 (GaZn3)", "r²SCAN": 0.66, "HSE06": 0.4, "DD-PBE0": -0.07, "HISS": -0.05, "HSE06, relaxed": 0.37}, {"member": "cell 7, site 73 (Zn4)", "r²SCAN": 0.73, "HSE06": 0.51, "DD-PBE0": 0.1, "HISS": 0.32, "HSE06, relaxed": 0.49}, {"member": "cell 7, site 91 (Zn4)", "r²SCAN": 0.81, "HSE06": 0.61, "DD-PBE0": 0.2, "HISS": 0.46, "HSE06, relaxed": 0.59}, {"member": "cell 8, site 103 (Ga2Zn)", "note": "Its trapped form is shallow in r²SCAN.", "r²SCAN": 0.86, "HSE06": 0.64, "DD-PBE0": 0.21, "HISS": 0.32, "HSE06, relaxed": 0.63}, {"member": "cell 8, site 132 (GaZn3)", "note": "Its trapped form is shallow in r²SCAN.", "r²SCAN": 0.89, "HSE06": 0.7, "DD-PBE0": 0.27, "HISS": 0.41, "HSE06, relaxed": 0.67}, {"member": "cell 8, site 78 (GaZn3)", "r²SCAN": 0.71, "HSE06": 0.53, "DD-PBE0": 0.11, "HISS": 0.26, "HSE06, relaxed": 0.51}], "agreement": {"margin": 0.05, "all methods": {"on_each_member's_sign": {"agree": 13, "disagree": 5, "too_close_to_tell": 6}, "on_each_pair's_order": {"agree": 169, "disagree": 21, "too_close_to_tell": 86}}, "HSE06 against r²SCAN": {"on_each_member's_sign": {"agree": 24, "disagree": 0}, "on_each_pair's_order": {"agree": 216, "disagree": 0, "too_close_to_tell": 60}, "mean_difference": -0.211, "mean_absolute_difference_as_percent_of_the_mean_size": 28.7, "mean_absolute_difference_in_changes_between_members_as_percent_of_their_mean_size": 15.7}, "DD-PBE0 against r²SCAN": {"on_each_member's_sign": {"agree": 13, "disagree": 5, "too_close_to_tell": 6}, "on_each_pair's_order": {"agree": 208, "disagree": 0, "too_close_to_tell": 68}, "mean_difference": -0.646, "mean_absolute_difference_as_percent_of_the_mean_size": 87.8, "mean_absolute_difference_in_changes_between_members_as_percent_of_their_mean_size": 25.1}, "HISS against r²SCAN": {"on_each_member's_sign": {"agree": 20, "disagree": 1, "too_close_to_tell": 3}, "on_each_pair's_order": {"agree": 172, "disagree": 20, "too_close_to_tell": 84}, "mean_difference": -0.511, "mean_absolute_difference_as_percent_of_the_mean_size": 69.4, "mean_absolute_difference_in_changes_between_members_as_percent_of_their_mean_size": 67.6}, "HSE06, relaxed against r²SCAN": {"on_each_member's_sign": {"agree": 23, "disagree": 0}, "on_each_pair's_order": {"agree": 191, "disagree": 0, "too_close_to_tell": 62}, "mean_difference": -0.24, "mean_absolute_difference_as_percent_of_the_mean_size": 33.4, "mean_absolute_difference_in_changes_between_members_as_percent_of_their_mean_size": 19.2}}}, {"quantity": "the formation energy at charge +1, in eV", "methods_and_checks": ["Plane-wave PAW DFT, in periodic amorphous cells of about 72 metal atoms that a learned potential quenched and r²SCAN relaxed. r²SCAN found the structures, and the hybrids are single points there. DD-PBE0 has 1/ε∞ of exact exchange, and HISS is a double range-separated hybrid. \"HSE06, relaxed\" is no single point, but has each structure converged again in HSE06. At each charge DFT relaxed starting structures about the site, and for a full shell that stayed there a learned potential proposed more. The lowest form at the site was taken, which needn't be the lowest in the cell. Where hops were searched, it then settled, step by step, into any lower minimum that it reaches with its electrons kept, either over less than 0.2 eV or, if that minimum is no hop away, by a way no higher than its lowest hop. Values are for the settled form unless they say otherwise. Only forms with the H on metal were searched, and a hydroxyl beside trapped electrons may lie lower. Further electrons count as the defect's if a metal within 4.2 Å of the H has a good share of them, so their trap may be a new bond beside it. Some starts at −1 moved metals or an O by 1 to 3 Å to make room for one, and how fast such a form arises is unknown. The learned potential followed up only the first round of those starts, and only where that gave a new or lower form. A formation energy has the Fermi level at the conduction edge, counts O from ½O₂ and H from ½H₂ at rest, and has Kumagai and Oba's correction for a charge's images. A level (q/q′) is the Fermi level at which those charges tie. Levels are counted from the same method's conduction edge in the perfect cell, with its atoms at rest, so a negative one is in the gap and a positive one in the band. A site that has no such form, as one that traps nothing, has no value. From each method's conduction edge, 29 levels lay on average 0.57 eV higher in r²SCAN than in the RPA with G₀W₀'s edge, and 0.40 higher in HSE06 (19 and 14% of G₀W₀'s gap). DD-PBE0's and HISS's differed from the RPA's by 2 and 5% of it (root mean squares), though their gaps are 17% wider. In a larger sample r²SCAN's offset from the RPA was about 60% greater in Ga₂O₃ than in In-rich films, and HSE06's 35% (from seven and eight levels), so both probably understate a fall in levels with Ga. Shallow forms may ionise in a larger cell, and are commonest in films with little Ga. We found no measured thermodynamic level or formation energy of this defect in an amorphous film, so those and their trends with composition are unchecked. In crystalline ZnO, r²SCAN makes H on an O site a shallow donor, as is observed. Five of hydrogen's harmonic wavenumbers in crystalline ZnO and In₂O₃ were 5.3% from measured ones in r²SCAN (root mean square, with the stretches' anharmonicity taken out), which just misses our bar of 5%. This defect's two were 8% low and 5% high. HSE06's gap of amorphous InGaZnO₄ is 21% under measured ones, and DD-PBE0's and HISS's are 8 to 9% over."], "members": [{"member": "cell 1, site 138 (Ga2Zn2)", "r²SCAN": 3.85, "HSE06": 3.97, "DD-PBE0": 4.45, "HISS": 4.52, "HSE06, relaxed": 4.0}, {"member": "cell 1, site 139 (InGaZn)", "r²SCAN": 3.21, "HSE06": 3.32, "DD-PBE0": 3.8, "HISS": 3.88, "HSE06, relaxed": 3.34}, {"member": "cell 1, site 88 (Ga2Zn)", "r²SCAN": 3.01, "HSE06": 3.07, "DD-PBE0": 3.53, "HISS": 3.52, "HSE06, relaxed": 3.1}, {"member": "cell 2, site 127 (GaZn3)", "r²SCAN": 3.47, "HSE06": 3.62, "DD-PBE0": 4.13, "HISS": 4.34, "HSE06, relaxed": 3.63}, {"member": "cell 2, site 146 (GaZn2)", "r²SCAN": 3.3, "HSE06": 3.43, "DD-PBE0": 3.94, "HISS": 4.1, "HSE06, relaxed": 3.45}, {"member": "cell 2, site 80 (InGaZn2)", "r²SCAN": 3.54, "HSE06": 3.62, "DD-PBE0": 4.1, "HISS": 4.21, "HSE06, relaxed": 3.65}, {"member": "cell 3, site 112 (GaZn3)", "r²SCAN": 3.35, "HSE06": 3.52, "DD-PBE0": 4.05, "HISS": 4.3, "HSE06, relaxed": 3.54}, {"member": "cell 3, site 120 (GaZn3)", "r²SCAN": 3.4, "HSE06": 3.51, "DD-PBE0": 4.0, "HISS": 4.12, "HSE06, relaxed": 3.53}, {"member": "cell 3, site 127 (InZn2)", "r²SCAN": 3.42, "HSE06": 3.51, "DD-PBE0": 4.0, "HISS": 4.13, "HSE06, relaxed": 3.53}, {"member": "cell 4, site 108 (InGa2Zn)", "r²SCAN": 3.55, "HSE06": 3.64, "DD-PBE0": 4.12, "HISS": 4.21, "HSE06, relaxed": 3.7}, {"member": "cell 4, site 70 (Ga2Zn2)", "note": "Its defect led to a lower form of the cell.", "r²SCAN": 3.04, "HSE06": 3.11, "DD-PBE0": 3.58, "HISS": 3.62, "HSE06, relaxed": 3.13}, {"member": "cell 4, site 91 (In2GaZn)", "r²SCAN": 3.16, "HSE06": 3.13, "DD-PBE0": 3.6, "HISS": 3.65, "HSE06, relaxed": 3.17}, {"member": "cell 5, site 100 (GaZn3)", "r²SCAN": 2.32, "HSE06": 2.34, "DD-PBE0": 2.79, "HISS": 2.75, "HSE06, relaxed": 2.37}, {"member": "cell 5, site 106 (GaZn3)", "r²SCAN": 3.18, "HSE06": 3.29, "DD-PBE0": 3.78, "HISS": 3.89, "HSE06, relaxed": 3.31}, {"member": "cell 5, site 132 (InGaZn2)", "r²SCAN": 3.17, "HSE06": 3.24, "DD-PBE0": 3.72, "HISS": 3.86, "HSE06, relaxed": 3.25}, {"member": "cell 6, site 124 (GaZn2)", "r²SCAN": 3.0, "HSE06": 3.18, "DD-PBE0": 3.68, "HISS": 3.88, "HSE06, relaxed": 3.2}, {"member": "cell 6, site 73 (Ga2Zn2)", "r²SCAN": 3.59, "HSE06": 3.7, "DD-PBE0": 4.18, "HISS": 4.31, "HSE06, relaxed": 3.72}, {"member": "cell 6, site 96 (In3Zn)", "r²SCAN": 3.0, "HSE06": 3.01, "DD-PBE0": 3.48, "HISS": 3.61, "HSE06, relaxed": 3.03}, {"member": "cell 7, site 102 (GaZn3)", "r²SCAN": 3.52, "HSE06": 3.64, "DD-PBE0": 4.1, "HISS": 4.17, "HSE06, relaxed": 3.66}, {"member": "cell 7, site 73 (Zn4)", "r²SCAN": 3.16, "HSE06": 3.29, "DD-PBE0": 3.76, "HISS": 3.82, "HSE06, relaxed": 3.31}, {"member": "cell 7, site 91 (Zn4)", "r²SCAN": 3.05, "HSE06": 3.19, "DD-PBE0": 3.65, "HISS": 3.72, "HSE06, relaxed": 3.2}, {"member": "cell 8, site 103 (Ga2Zn)", "r²SCAN": 3.84, "HSE06": 4.01, "DD-PBE0": 4.5, "HISS": 4.63, "HSE06, relaxed": 4.02}, {"member": "cell 8, site 132 (GaZn3)", "r²SCAN": 3.2, "HSE06": 3.3, "DD-PBE0": 3.79, "HISS": 3.96, "HSE06, relaxed": 3.32}, {"member": "cell 8, site 78 (GaZn3)", "r²SCAN": 3.6, "HSE06": 3.71, "DD-PBE0": 4.2, "HISS": 4.36, "HSE06, relaxed": 3.73}], "agreement": {"margin": 0.05, "all methods": {"on_each_member's_sign": {"agree": 24, "disagree": 0}, "on_each_pair's_order": {"agree": 215, "disagree": 10, "too_close_to_tell": 51}}, "HSE06 against r²SCAN": {"on_each_member's_sign": {"agree": 24, "disagree": 0}, "on_each_pair's_order": {"agree": 231, "disagree": 1, "too_close_to_tell": 44}, "mean_difference": 0.101, "mean_absolute_difference_as_percent_of_the_mean_size": 3.1, "mean_absolute_difference_in_changes_between_members_as_percent_of_their_mean_size": 15.8}, "DD-PBE0 against r²SCAN": {"on_each_member's_sign": {"agree": 24, "disagree": 0}, "on_each_pair's_order": {"agree": 228, "disagree": 1, "too_close_to_tell": 47}, "mean_difference": 0.583, "mean_absolute_difference_as_percent_of_the_mean_size": 17.7, "mean_absolute_difference_in_changes_between_members_as_percent_of_their_mean_size": 19.7}, "HISS against r²SCAN": {"on_each_member's_sign": {"agree": 24, "disagree": 0}, "on_each_pair's_order": {"agree": 216, "disagree": 9, "too_close_to_tell": 51}, "mean_difference": 0.693, "mean_absolute_difference_as_percent_of_the_mean_size": 21.1, "mean_absolute_difference_in_changes_between_members_as_percent_of_their_mean_size": 37.9}, "HSE06, relaxed against r²SCAN": {"on_each_member's_sign": {"agree": 24, "disagree": 0}, "on_each_pair's_order": {"agree": 231, "disagree": 0, "too_close_to_tell": 45}, "mean_difference": 0.123, "mean_absolute_difference_as_percent_of_the_mean_size": 3.8, "mean_absolute_difference_in_changes_between_members_as_percent_of_their_mean_size": 14.6}}}, {"quantity": "the formation energy at charge −1, in eV", "methods_and_checks": ["Plane-wave PAW DFT, in periodic amorphous cells of about 72 metal atoms that a learned potential quenched and r²SCAN relaxed. r²SCAN found the structures, and the hybrids are single points there. DD-PBE0 has 1/ε∞ of exact exchange, and HISS is a double range-separated hybrid. \"HSE06, relaxed\" is no single point, but has each structure converged again in HSE06. At each charge DFT relaxed starting structures about the site, and for a full shell that stayed there a learned potential proposed more. The lowest form at the site was taken, which needn't be the lowest in the cell. Where hops were searched, it then settled, step by step, into any lower minimum that it reaches with its electrons kept, either over less than 0.2 eV or, if that minimum is no hop away, by a way no higher than its lowest hop. Values are for the settled form unless they say otherwise. Only forms with the H on metal were searched, and a hydroxyl beside trapped electrons may lie lower. Further electrons count as the defect's if a metal within 4.2 Å of the H has a good share of them, so their trap may be a new bond beside it. Some starts at −1 moved metals or an O by 1 to 3 Å to make room for one, and how fast such a form arises is unknown. The learned potential followed up only the first round of those starts, and only where that gave a new or lower form. A formation energy has the Fermi level at the conduction edge, counts O from ½O₂ and H from ½H₂ at rest, and has Kumagai and Oba's correction for a charge's images. A level (q/q′) is the Fermi level at which those charges tie. Levels are counted from the same method's conduction edge in the perfect cell, with its atoms at rest, so a negative one is in the gap and a positive one in the band. A site that has no such form, as one that traps nothing, has no value. From each method's conduction edge, 29 levels lay on average 0.57 eV higher in r²SCAN than in the RPA with G₀W₀'s edge, and 0.40 higher in HSE06 (19 and 14% of G₀W₀'s gap). DD-PBE0's and HISS's differed from the RPA's by 2 and 5% of it (root mean squares), though their gaps are 17% wider. In a larger sample r²SCAN's offset from the RPA was about 60% greater in Ga₂O₃ than in In-rich films, and HSE06's 35% (from seven and eight levels), so both probably understate a fall in levels with Ga. Shallow forms may ionise in a larger cell, and are commonest in films with little Ga. We found no measured thermodynamic level or formation energy of this defect in an amorphous film, so those and their trends with composition are unchecked. In crystalline ZnO, r²SCAN makes H on an O site a shallow donor, as is observed. Five of hydrogen's harmonic wavenumbers in crystalline ZnO and In₂O₃ were 5.3% from measured ones in r²SCAN (root mean square, with the stretches' anharmonicity taken out), which just misses our bar of 5%. This defect's two were 8% low and 5% high. HSE06's gap of amorphous InGaZnO₄ is 21% under measured ones, and DD-PBE0's and HISS's are 8 to 9% over."], "members": [{"member": "cell 1, site 138 (Ga2Zn2)", "r²SCAN": 4.66, "HSE06": 4.3, "DD-PBE0": 3.9, "HISS": 4.34, "HSE06, relaxed": 4.27}, {"member": "cell 1, site 139 (InGaZn)", "note": "Its trapped form is shallow in r²SCAN.", "r²SCAN": 4.26, "HSE06": 3.89, "DD-PBE0": 3.48, "HISS": 3.84, "HSE06, relaxed": 3.85}, {"member": "cell 1, site 88 (Ga2Zn)", "r²SCAN": 4.14, "HSE06": 3.81, "DD-PBE0": 3.41, "HISS": 3.75, "HSE06, relaxed": 3.78}, {"member": "cell 2, site 127 (GaZn3)", "r²SCAN": 4.63, "HSE06": 4.4, "DD-PBE0": 4.07, "HISS": 4.6, "HSE06, relaxed": 4.26}, {"member": "cell 2, site 146 (GaZn2)", "r²SCAN": 4.64, "HSE06": 4.22, "DD-PBE0": 3.8, "HISS": 4.08, "HSE06, relaxed": 4.19}, {"member": "cell 2, site 80 (InGaZn2)", "r²SCAN": 4.79, "HSE06": 4.42, "DD-PBE0": 4.04, "HISS": 4.46, "HSE06, relaxed": 4.39}, {"member": "cell 3, site 112 (GaZn3)", "r²SCAN": 4.25, "HSE06": 3.96, "DD-PBE0": 3.59, "HISS": 4.01, "HSE06, relaxed": 3.93}, {"member": "cell 3, site 120 (GaZn3)", "note": "Its trapped form is shallow in r²SCAN.", "r²SCAN": 4.93, "HSE06": 4.66, "DD-PBE0": 4.34, "HISS": 4.91, "HSE06, relaxed": 4.61}, {"member": "cell 3, site 127 (InZn2)", "r²SCAN": 4.65, "HSE06": 4.36, "DD-PBE0": 4.04, "HISS": 4.69, "HSE06, relaxed": 4.32}, {"member": "cell 4, site 108 (InGa2Zn)", "r²SCAN": 4.92, "HSE06": 4.5, "DD-PBE0": 4.12, "HISS": 4.51, "HSE06, relaxed": 4.45}, {"member": "cell 4, site 70 (Ga2Zn2)", "note": "Its defect led to a lower form of the cell.", "r²SCAN": 4.02, "HSE06": 3.61, "DD-PBE0": 3.24, "HISS": 3.64, "HSE06, relaxed": 3.57}, {"member": "cell 4, site 91 (In2GaZn)", "note": "Its trapped form is shallow in r²SCAN.", "r²SCAN": 5.0, "HSE06": 4.46, "DD-PBE0": 4.03, "HISS": 4.27, "HSE06, relaxed": 4.45}, {"member": "cell 5, site 100 (GaZn3)", "r²SCAN": 4.34, "HSE06": 3.94, "DD-PBE0": 3.53, "HISS": 3.81, "HSE06, relaxed": 3.92}, {"member": "cell 5, site 106 (GaZn3)", "r²SCAN": 4.67, "HSE06": 4.26, "DD-PBE0": 3.85, "HISS": 4.12, "HSE06, relaxed": 4.23}, {"member": "cell 5, site 132 (InGaZn2)", "r²SCAN": 4.73, "HSE06": 4.29, "DD-PBE0": 3.88, "HISS": 4.09, "HSE06, relaxed": 4.26}, {"member": "cell 6, site 124 (GaZn2)", "r²SCAN": 4.56, "HSE06": 4.31, "DD-PBE0": 3.96, "HISS": 4.47, "HSE06, relaxed": 4.28}, {"member": "cell 6, site 73 (Ga2Zn2)", "note": "Its trapped form is shallow in r²SCAN.", "r²SCAN": 4.88, "HSE06": 4.64, "DD-PBE0": 4.27, "HISS": 4.76, "HSE06, relaxed": 4.61}, {"member": "cell 6, site 96 (In3Zn)", "note": "Its trapped form is shallow in r²SCAN.", "r²SCAN": 4.41, "HSE06": 3.97, "DD-PBE0": 3.59, "HISS": 3.97, "HSE06, relaxed": 3.93}, {"member": "cell 7, site 102 (GaZn3)", "r²SCAN": 4.48, "HSE06": 4.13, "DD-PBE0": 3.72, "HISS": 4.05, "HSE06, relaxed": 4.09}, {"member": "cell 7, site 73 (Zn4)", "r²SCAN": 4.62, "HSE06": 4.31, "DD-PBE0": 3.95, "HISS": 4.46, "HSE06, relaxed": 4.28}, {"member": "cell 7, site 91 (Zn4)", "r²SCAN": 4.66, "HSE06": 4.4, "DD-PBE0": 4.05, "HISS": 4.64, "HSE06, relaxed": 4.38}, {"member": "cell 8, site 103 (Ga2Zn)", "note": "Its trapped form is shallow in r²SCAN.", "r²SCAN": 4.61, "HSE06": 4.32, "DD-PBE0": 3.97, "HISS": 4.43, "HSE06, relaxed": 4.29}, {"member": "cell 8, site 132 (GaZn3)", "note": "Its trapped form is shallow in r²SCAN.", "r²SCAN": 4.99, "HSE06": 4.7, "DD-PBE0": 4.32, "HISS": 4.77, "HSE06, relaxed": 4.67}, {"member": "cell 8, site 78 (GaZn3)", "r²SCAN": 5.02, "HSE06": 4.78, "DD-PBE0": 4.41, "HISS": 4.88, "HSE06, relaxed": 4.75}], "agreement": {"margin": 0.05, "all methods": {"on_each_member's_sign": {"agree": 24, "disagree": 0}, "on_each_pair's_order": {"agree": 192, "disagree": 30, "too_close_to_tell": 54}}, "HSE06 against r²SCAN": {"on_each_member's_sign": {"agree": 24, "disagree": 0}, "on_each_pair's_order": {"agree": 216, "disagree": 7, "too_close_to_tell": 53}, "mean_difference": -0.342, "mean_absolute_difference_as_percent_of_the_mean_size": 7.4, "mean_absolute_difference_in_changes_between_members_as_percent_of_their_mean_size": 29.5}, "DD-PBE0 against r²SCAN": {"on_each_member's_sign": {"agree": 24, "disagree": 0}, "on_each_pair's_order": {"agree": 212, "disagree": 14, "too_close_to_tell": 50}, "mean_difference": -0.721, "mean_absolute_difference_as_percent_of_the_mean_size": 15.6, "mean_absolute_difference_in_changes_between_members_as_percent_of_their_mean_size": 38.7}, "HISS against r²SCAN": {"on_each_member's_sign": {"agree": 24, "disagree": 0}, "on_each_pair's_order": {"agree": 195, "disagree": 30, "too_close_to_tell": 51}, "mean_difference": -0.305, "mean_absolute_difference_as_percent_of_the_mean_size": 6.7, "mean_absolute_difference_in_changes_between_members_as_percent_of_their_mean_size": 79.3}, "HSE06, relaxed against r²SCAN": {"on_each_member's_sign": {"agree": 24, "disagree": 0}, "on_each_pair's_order": {"agree": 219, "disagree": 6, "too_close_to_tell": 51}, "mean_difference": -0.379, "mean_absolute_difference_as_percent_of_the_mean_size": 8.2, "mean_absolute_difference_in_changes_between_members_as_percent_of_their_mean_size": 28.2}}}, {"quantity": "the energy of filling the same site's vacancy from H₂, from charge 0 to +1, for each H and with electrons at the conduction edge, in eV", "methods_and_checks": ["Plane-wave PAW DFT, in periodic amorphous cells of about 72 metal atoms that a learned potential quenched and r²SCAN relaxed. r²SCAN found the structures, and the hybrids are single points there. DD-PBE0 has 1/ε∞ of exact exchange, and HISS is a double range-separated hybrid. \"HSE06, relaxed\" is no single point, but has each structure converged again in HSE06. At each charge DFT relaxed starting structures about the site, and for a full shell that stayed there a learned potential proposed more. The lowest form at the site was taken, which needn't be the lowest in the cell. Where hops were searched, it then settled, step by step, into any lower minimum that it reaches with its electrons kept, either over less than 0.2 eV or, if that minimum is no hop away, by a way no higher than its lowest hop. Values are for the settled form unless they say otherwise. Only forms with the H on metal were searched, and a hydroxyl beside trapped electrons may lie lower. Further electrons count as the defect's if a metal within 4.2 Å of the H has a good share of them, so their trap may be a new bond beside it. Some starts at −1 moved metals or an O by 1 to 3 Å to make room for one, and how fast such a form arises is unknown. The learned potential followed up only the first round of those starts, and only where that gave a new or lower form. A formation energy has the Fermi level at the conduction edge, counts O from ½O₂ and H from ½H₂ at rest, and has Kumagai and Oba's correction for a charge's images. A level (q/q′) is the Fermi level at which those charges tie. Levels are counted from the same method's conduction edge in the perfect cell, with its atoms at rest, so a negative one is in the gap and a positive one in the band. A site that has no such form, as one that traps nothing, has no value. From each method's conduction edge, 29 levels lay on average 0.57 eV higher in r²SCAN than in the RPA with G₀W₀'s edge, and 0.40 higher in HSE06 (19 and 14% of G₀W₀'s gap). DD-PBE0's and HISS's differed from the RPA's by 2 and 5% of it (root mean squares), though their gaps are 17% wider. In a larger sample r²SCAN's offset from the RPA was about 60% greater in Ga₂O₃ than in In-rich films, and HSE06's 35% (from seven and eight levels), so both probably understate a fall in levels with Ga. Shallow forms may ionise in a larger cell, and are commonest in films with little Ga. We found no measured thermodynamic level or formation energy of this defect in an amorphous film, so those and their trends with composition are unchecked. In crystalline ZnO, r²SCAN makes H on an O site a shallow donor, as is observed. Five of hydrogen's harmonic wavenumbers in crystalline ZnO and In₂O₃ were 5.3% from measured ones in r²SCAN (root mean square, with the stretches' anharmonicity taken out), which just misses our bar of 5%. This defect's two were 8% low and 5% high. HSE06's gap of amorphous InGaZnO₄ is 21% under measured ones, and DD-PBE0's and HISS's are 8 to 9% over."], "members": [{"member": "cell 1, site 138 (Ga2Zn2)", "r²SCAN": -0.47, "HSE06": -0.17, "DD-PBE0": 0.24, "HISS": 0.02, "HSE06, relaxed": -0.13}, {"member": "cell 1, site 139 (InGaZn)", "r²SCAN": -0.74, "HSE06": -0.52, "DD-PBE0": -0.12, "HISS": -0.39, "HSE06, relaxed": -0.49}, {"member": "cell 1, site 88 (Ga2Zn)", "r²SCAN": -0.54, "HSE06": -0.29, "DD-PBE0": 0.12, "HISS": -0.11, "HSE06, relaxed": -0.26}, {"member": "cell 2, site 127 (GaZn3)", "r²SCAN": -0.68, "HSE06": -0.42, "DD-PBE0": -0.01, "HISS": -0.21, "HSE06, relaxed": -0.4}, {"member": "cell 2, site 146 (GaZn2)", "r²SCAN": -0.12, "HSE06": 0.17, "DD-PBE0": 0.59, "HISS": 0.43, "HSE06, relaxed": 0.19}, {"member": "cell 2, site 80 (InGaZn2)", "r²SCAN": -0.33, "HSE06": -0.06, "DD-PBE0": 0.34, "HISS": 0.1, "HSE06, relaxed": -0.03}, {"member": "cell 3, site 112 (GaZn3)", "r²SCAN": -0.6, "HSE06": -0.37, "DD-PBE0": 0.04, "HISS": -0.16, "HSE06, relaxed": -0.34}, {"member": "cell 3, site 120 (GaZn3)", "r²SCAN": -0.65, "HSE06": -0.38, "DD-PBE0": 0.01, "HISS": -0.25, "HSE06, relaxed": -0.35}, {"member": "cell 3, site 127 (InZn2)", "r²SCAN": -0.28, "HSE06": 0.02, "DD-PBE0": 0.41, "HISS": 0.13, "HSE06, relaxed": 0.04}, {"member": "cell 4, site 91 (In2GaZn)", "note": "The bare vacancy is shallow in r²SCAN.", "r²SCAN": -0.55, "HSE06": -0.28, "DD-PBE0": 0.1, "HISS": -0.19, "HSE06, relaxed": -0.25}, {"member": "cell 5, site 100 (GaZn3)", "note": "The bare vacancy is shallow in r²SCAN.", "r²SCAN": -1.15, "HSE06": -1.03, "DD-PBE0": -0.71, "HISS": -1.07, "HSE06, relaxed": -0.97}, {"member": "cell 5, site 106 (GaZn3)", "r²SCAN": -0.46, "HSE06": -0.17, "DD-PBE0": 0.23, "HISS": 0.02, "HSE06, relaxed": -0.15}, {"member": "cell 5, site 132 (InGaZn2)", "r²SCAN": -0.6, "HSE06": -0.36, "DD-PBE0": 0.03, "HISS": -0.22, "HSE06, relaxed": -0.33}, {"member": "cell 6, site 124 (GaZn2)", "r²SCAN": -0.75, "HSE06": -0.45, "DD-PBE0": -0.04, "HISS": -0.24, "HSE06, relaxed": -0.43}, {"member": "cell 6, site 73 (Ga2Zn2)", "r²SCAN": -0.58, "HSE06": -0.3, "DD-PBE0": 0.1, "HISS": -0.14, "HSE06, relaxed": -0.28}, {"member": "cell 6, site 96 (In3Zn)", "note": "The bare vacancy is shallow in r²SCAN.", "r²SCAN": -0.38, "HSE06": -0.14, "DD-PBE0": 0.24, "HISS": -0.02, "HSE06, relaxed": -0.11}, {"member": "cell 7, site 102 (GaZn3)", "r²SCAN": -0.35, "HSE06": -0.12, "DD-PBE0": 0.24, "HISS": -0.08, "HSE06, relaxed": -0.09}, {"member": "cell 7, site 73 (Zn4)", "r²SCAN": -0.68, "HSE06": -0.41, "DD-PBE0": -0.03, "HISS": -0.36, "HSE06, relaxed": -0.39}, {"member": "cell 7, site 91 (Zn4)", "r²SCAN": -0.68, "HSE06": -0.41, "DD-PBE0": -0.03, "HISS": -0.29, "HSE06, relaxed": -0.39}, {"member": "cell 8, site 103 (Ga2Zn)", "r²SCAN": 0.08, "HSE06": 0.37, "DD-PBE0": 0.79, "HISS": 0.59, "HSE06, relaxed": 0.4}, {"member": "cell 8, site 132 (GaZn3)", "r²SCAN": -0.91, "HSE06": -0.66, "DD-PBE0": -0.28, "HISS": -0.5, "HSE06, relaxed": -0.63}, {"member": "cell 8, site 78 (GaZn3)", "r²SCAN": -0.63, "HSE06": -0.41, "DD-PBE0": -0.03, "HISS": -0.28, "HSE06, relaxed": -0.37}], "agreement": {"margin": 0.05, "all methods": {"on_each_member's_sign": {"agree": 4, "disagree": 10, "too_close_to_tell": 8}, "on_each_pair's_order": {"agree": 181, "disagree": 3, "too_close_to_tell": 47}}, "HSE06 against r²SCAN": {"on_each_member's_sign": {"agree": 20, "disagree": 1, "too_close_to_tell": 1}, "on_each_pair's_order": {"agree": 189, "disagree": 0, "too_close_to_tell": 42}, "mean_difference": 0.257, "mean_absolute_difference_as_percent_of_the_mean_size": 46.4, "mean_absolute_difference_in_changes_between_members_as_percent_of_their_mean_size": 14.3}, "DD-PBE0 against r²SCAN": {"on_each_member's_sign": {"agree": 4, "disagree": 10, "too_close_to_tell": 8}, "on_each_pair's_order": {"agree": 191, "disagree": 0, "too_close_to_tell": 40}, "mean_difference": 0.649, "mean_absolute_difference_as_percent_of_the_mean_size": 117.0, "mean_absolute_difference_in_changes_between_members_as_percent_of_their_mean_size": 20.4}, "HISS against r²SCAN": {"on_each_member's_sign": {"agree": 16, "disagree": 3, "too_close_to_tell": 3}, "on_each_pair's_order": {"agree": 185, "disagree": 3, "too_close_to_tell": 43}, "mean_difference": 0.401, "mean_absolute_difference_as_percent_of_the_mean_size": 72.3, "mean_absolute_difference_in_changes_between_members_as_percent_of_their_mean_size": 36.3}, "HSE06, relaxed against r²SCAN": {"on_each_member's_sign": {"agree": 19, "disagree": 1, "too_close_to_tell": 2}, "on_each_pair's_order": {"agree": 194, "disagree": 0, "too_close_to_tell": 37}, "mean_difference": 0.286, "mean_absolute_difference_as_percent_of_the_mean_size": 51.5, "mean_absolute_difference_in_changes_between_members_as_percent_of_their_mean_size": 12.4}}}, {"quantity": "the energy of filling the same site's vacancy from H₂, from charge +2 to +1, for each H and with electrons at the conduction edge, in eV", "methods_and_checks": ["Plane-wave PAW DFT, in periodic amorphous cells of about 72 metal atoms that a learned potential quenched and r²SCAN relaxed. r²SCAN found the structures, and the hybrids are single points there. DD-PBE0 has 1/ε∞ of exact exchange, and HISS is a double range-separated hybrid. \"HSE06, relaxed\" is no single point, but has each structure converged again in HSE06. At each charge DFT relaxed starting structures about the site, and for a full shell that stayed there a learned potential proposed more. The lowest form at the site was taken, which needn't be the lowest in the cell. Where hops were searched, it then settled, step by step, into any lower minimum that it reaches with its electrons kept, either over less than 0.2 eV or, if that minimum is no hop away, by a way no higher than its lowest hop. Values are for the settled form unless they say otherwise. Only forms with the H on metal were searched, and a hydroxyl beside trapped electrons may lie lower. Further electrons count as the defect's if a metal within 4.2 Å of the H has a good share of them, so their trap may be a new bond beside it. Some starts at −1 moved metals or an O by 1 to 3 Å to make room for one, and how fast such a form arises is unknown. The learned potential followed up only the first round of those starts, and only where that gave a new or lower form. A formation energy has the Fermi level at the conduction edge, counts O from ½O₂ and H from ½H₂ at rest, and has Kumagai and Oba's correction for a charge's images. A level (q/q′) is the Fermi level at which those charges tie. Levels are counted from the same method's conduction edge in the perfect cell, with its atoms at rest, so a negative one is in the gap and a positive one in the band. A site that has no such form, as one that traps nothing, has no value. From each method's conduction edge, 29 levels lay on average 0.57 eV higher in r²SCAN than in the RPA with G₀W₀'s edge, and 0.40 higher in HSE06 (19 and 14% of G₀W₀'s gap). DD-PBE0's and HISS's differed from the RPA's by 2 and 5% of it (root mean squares), though their gaps are 17% wider. In a larger sample r²SCAN's offset from the RPA was about 60% greater in Ga₂O₃ than in In-rich films, and HSE06's 35% (from seven and eight levels), so both probably understate a fall in levels with Ga. Shallow forms may ionise in a larger cell, and are commonest in films with little Ga. We found no measured thermodynamic level or formation energy of this defect in an amorphous film, so those and their trends with composition are unchecked. In crystalline ZnO, r²SCAN makes H on an O site a shallow donor, as is observed. Five of hydrogen's harmonic wavenumbers in crystalline ZnO and In₂O₃ were 5.3% from measured ones in r²SCAN (root mean square, with the stretches' anharmonicity taken out), which just misses our bar of 5%. This defect's two were 8% low and 5% high. HSE06's gap of amorphous InGaZnO₄ is 21% under measured ones, and DD-PBE0's and HISS's are 8 to 9% over."], "members": [{"member": "cell 1, site 138 (Ga2Zn2)", "r²SCAN": -0.92, "HSE06": -1.18, "DD-PBE0": -1.65, "HISS": -1.61, "HSE06, relaxed": -1.2}, {"member": "cell 1, site 139 (InGaZn)", "r²SCAN": -0.36, "HSE06": -0.48, "DD-PBE0": -0.9, "HISS": -0.72, "HSE06, relaxed": -0.5}, {"member": "cell 1, site 88 (Ga2Zn)", "r²SCAN": -0.69, "HSE06": -0.92, "DD-PBE0": -1.41, "HISS": -1.39, "HSE06, relaxed": -0.95}, {"member": "cell 2, site 127 (GaZn3)", "r²SCAN": -0.65, "HSE06": -0.89, "DD-PBE0": -1.39, "HISS": -1.41, "HSE06, relaxed": -0.92}, {"member": "cell 2, site 146 (GaZn2)", "r²SCAN": 0.45, "HSE06": 0.31, "DD-PBE0": -0.13, "HISS": 0.01}, {"member": "cell 2, site 80 (InGaZn2)", "r²SCAN": 0.09, "HSE06": -0.04, "DD-PBE0": -0.51, "HISS": -0.41, "HSE06, relaxed": -0.06}, {"member": "cell 3, site 112 (GaZn3)", "r²SCAN": 0.03, "HSE06": -0.16, "DD-PBE0": -0.62, "HISS": -0.54, "HSE06, relaxed": -0.19}, {"member": "cell 3, site 120 (GaZn3)", "r²SCAN": -0.36, "HSE06": -0.56, "DD-PBE0": -1.03, "HISS": -0.96, "HSE06, relaxed": -0.58}, {"member": "cell 3, site 127 (InZn2)", "r²SCAN": -0.78, "HSE06": -1.1, "DD-PBE0": -1.59, "HISS": -1.59, "HSE06, relaxed": -1.06}, {"member": "cell 4, site 91 (In2GaZn)", "r²SCAN": 0.6, "HSE06": 0.37, "DD-PBE0": -0.1, "HISS": 0.0, "HSE06, relaxed": 0.31}, {"member": "cell 5, site 100 (GaZn3)", "r²SCAN": -0.14, "HSE06": -0.29, "DD-PBE0": -0.73, "HISS": -0.56, "HSE06, relaxed": -0.31}, {"member": "cell 5, site 106 (GaZn3)", "r²SCAN": -0.54, "HSE06": -0.72, "DD-PBE0": -1.18, "HISS": -1.11, "HSE06, relaxed": -0.74}, {"member": "cell 6, site 124 (GaZn2)", "r²SCAN": -0.78, "HSE06": -0.99, "DD-PBE0": -1.47, "HISS": -1.5, "HSE06, relaxed": -1.01}, {"member": "cell 6, site 73 (Ga2Zn2)", "r²SCAN": -0.08, "HSE06": -0.34, "DD-PBE0": -0.82, "HISS": -0.74, "HSE06, relaxed": -0.37}, {"member": "cell 6, site 96 (In3Zn)", "r²SCAN": 0.04, "HSE06": -0.17, "DD-PBE0": -0.6, "HISS": -0.32, "HSE06, relaxed": -0.19}, {"member": "cell 7, site 102 (GaZn3)", "r²SCAN": -0.18, "HSE06": -0.42, "DD-PBE0": -0.9, "HISS": -0.82, "HSE06, relaxed": -0.44}, {"member": "cell 7, site 73 (Zn4)", "r²SCAN": -0.7, "HSE06": -0.99, "DD-PBE0": -1.47, "HISS": -1.42, "HSE06, relaxed": -1.01}, {"member": "cell 7, site 91 (Zn4)", "r²SCAN": -1.29, "HSE06": -1.57, "DD-PBE0": -2.06, "HISS": -2.08, "HSE06, relaxed": -1.59}, {"member": "cell 8, site 103 (Ga2Zn)", "r²SCAN": -0.73, "HSE06": -1.03, "DD-PBE0": -1.54, "HISS": -1.68, "HSE06, relaxed": -1.03}, {"member": "cell 8, site 132 (GaZn3)", "r²SCAN": -0.54, "HSE06": -0.76, "DD-PBE0": -1.24, "HISS": -1.22, "HSE06, relaxed": -0.78}, {"member": "cell 8, site 78 (GaZn3)", "r²SCAN": -0.44, "HSE06": -0.7, "DD-PBE0": -1.18, "HISS": -1.16, "HSE06, relaxed": -0.71}], "agreement": {"margin": 0.05, "all methods": {"on_each_member's_sign": {"agree": 16, "disagree": 3, "too_close_to_tell": 2}, "on_each_pair's_order": {"agree": 187, "disagree": 5, "too_close_to_tell": 18}}, "HSE06 against r²SCAN": {"on_each_member's_sign": {"agree": 18, "disagree": 0, "too_close_to_tell": 3}, "on_each_pair's_order": {"agree": 194, "disagree": 0, "too_close_to_tell": 16}, "mean_difference": -0.222, "mean_absolute_difference_as_percent_of_the_mean_size": 44.9, "mean_absolute_difference_in_changes_between_members_as_percent_of_their_mean_size": 12.3}, "DD-PBE0 against r²SCAN": {"on_each_member's_sign": {"agree": 16, "disagree": 3, "too_close_to_tell": 2}, "on_each_pair's_order": {"agree": 192, "disagree": 1, "too_close_to_tell": 17}, "mean_difference": -0.693, "mean_absolute_difference_as_percent_of_the_mean_size": 140.0, "mean_absolute_difference_in_changes_between_members_as_percent_of_their_mean_size": 16.4}, "HISS against r²SCAN": {"on_each_member's_sign": {"agree": 16, "disagree": 1, "too_close_to_tell": 4}, "on_each_pair's_order": {"agree": 189, "disagree": 3, "too_close_to_tell": 18}, "mean_difference": -0.631, "mean_absolute_difference_as_percent_of_the_mean_size": 127.6, "mean_absolute_difference_in_changes_between_members_as_percent_of_their_mean_size": 32.9}, "HSE06, relaxed against r²SCAN": {"on_each_member's_sign": {"agree": 17, "disagree": 1, "too_close_to_tell": 2}, "on_each_pair's_order": {"agree": 173, "disagree": 1, "too_close_to_tell": 16}, "mean_difference": -0.245, "mean_absolute_difference_as_percent_of_the_mean_size": 49.4, "mean_absolute_difference_in_changes_between_members_as_percent_of_their_mean_size": 11.6}}}, {"quantity": "the barrier of the lowest hop found at charge +1 (H moves among the metals), in eV", "methods_and_checks": ["Plane-wave PAW DFT, in periodic amorphous cells of about 72 metal atoms that a learned potential quenched and r²SCAN relaxed. r²SCAN found the structures, and the hybrids are single points there. DD-PBE0 has 1/ε∞ of exact exchange, and HISS is a double range-separated hybrid. \"HSE06, relaxed\" is no single point, but has each structure converged again in HSE06. At each charge DFT relaxed starting structures about the site, and for a full shell that stayed there a learned potential proposed more. The lowest form at the site was taken, which needn't be the lowest in the cell. Where hops were searched, it then settled, step by step, into any lower minimum that it reaches with its electrons kept, either over less than 0.2 eV or, if that minimum is no hop away, by a way no higher than its lowest hop. Values are for the settled form unless they say otherwise. Only forms with the H on metal were searched, and a hydroxyl beside trapped electrons may lie lower. Further electrons count as the defect's if a metal within 4.2 Å of the H has a good share of them, so their trap may be a new bond beside it. Some starts at −1 moved metals or an O by 1 to 3 Å to make room for one, and how fast such a form arises is unknown. The learned potential followed up only the first round of those starts, and only where that gave a new or lower form. A hop moves an O or H by over 1.5 Å to another site, or changes what an H is bonded to. It keeps any trapped electrons at every minimum and saddle on its way, and in r²SCAN has a barrier back of at least 0.15 eV. Its barrier is r²SCAN's highest saddle over the start, with no zero-point energy or correction for images. Where it has several, those within 0.1 eV of that one were tested too, and some lower ones, as where its prefactor is large. Its rate adds the waiting time over any of them that lengthens the wait by a quarter or more in some method. An untested one may still be the slowest. A rate is along that one way, and counts no time in any minimum but the start. A hop's end may fall further. A single hop may be undone, so these aren't the activation energies of diffusion. A hop is a site's lowest of its sort in r²SCAN, even where the defect would sooner ionise. A site has no value where none of that sort was converged, and may have none where its search suggests a lower one, so those that have one needn't be typical. Nor has it one in a method in which the hop is shallow, with a filled level at its start or a counted saddle over the conduction edge or within 0.3 eV of it. Against the RPA at the same structures, 36 barriers of defects with H were on average 12% lower in r²SCAN, and 7 to 8% in HSE06 and DD-PBE0, while HISS's scattered by 12%. For 24 of bare vacancies, the root mean square difference was 5% in HSE06 and DD-PBE0, 10% in r²SCAN and 14% in HISS. Converged again in cells eight times as large, in r²SCAN at the lower cutoff, 61 barriers moved by 0.10 eV (root mean square; 12% of their mean), and most where the defect rearranges the film widely. Nine more had saddles whose filled level lay over r²SCAN's conduction edge or within 0.3 eV of it, and at least four of those ionised. Even with their electrons kept at the defect, the nine fell by 25% on average (17% in HSE06 at those structures), and two by over 75%. We found no measured barrier or rate that is known to be this defect's, so these values are unchecked. Models of films' anneals and transistors' drift that were built on like calculations have missed their tests against measurements."], "members": [{"member": "cell 1, site 138 (Ga2Zn2)", "r²SCAN": 0.47, "HSE06": 0.44, "DD-PBE0": 0.45, "HISS": 0.45, "HSE06, relaxed": 0.45}, {"member": "cell 1, site 139 (InGaZn)", "r²SCAN": 1.54, "HSE06": 1.6, "DD-PBE0": 1.59, "HISS": 1.58, "HSE06, relaxed": 1.59}, {"member": "cell 1, site 88 (Ga2Zn)", "r²SCAN": 1.23, "HSE06": 1.31, "DD-PBE0": 1.33, "HISS": 1.4, "HSE06, relaxed": 1.31}, {"member": "cell 2, site 127 (GaZn3)", "r²SCAN": 2.58, "HSE06": 2.63, "DD-PBE0": 2.65, "HISS": 2.73, "HSE06, relaxed": 2.63}, {"member": "cell 2, site 80 (InGaZn2)", "r²SCAN": 1.28, "HSE06": 1.23, "DD-PBE0": 1.23, "HISS": 1.22, "HSE06, relaxed": 1.21}, {"member": "cell 3, site 112 (GaZn3)", "r²SCAN": 1.51, "HSE06": 1.54, "DD-PBE0": 1.51, "HISS": 1.49, "HSE06, relaxed": 1.55}, {"member": "cell 3, site 120 (GaZn3)", "r²SCAN": 0.55, "HSE06": 0.61, "DD-PBE0": 0.62, "HISS": 0.71, "HSE06, relaxed": 0.61}, {"member": "cell 4, site 108 (InGa2Zn)", "r²SCAN": 1.3, "HSE06": 1.28, "DD-PBE0": 1.25, "HISS": 1.22, "HSE06, relaxed": 1.28}, {"member": "cell 4, site 70 (Ga2Zn2)", "note": "Its defect led to a lower form of the cell.", "r²SCAN": 1.01, "HSE06": 1.08, "DD-PBE0": 1.09, "HISS": 1.11, "HSE06, relaxed": 1.09}, {"member": "cell 4, site 91 (In2GaZn)", "r²SCAN": 0.88, "HSE06": 0.86, "DD-PBE0": 0.82, "HISS": 0.66, "HSE06, relaxed": 0.87}, {"member": "cell 5, site 100 (GaZn3)", "r²SCAN": 1.68, "HSE06": 1.76, "DD-PBE0": 1.79, "HISS": 1.95, "HSE06, relaxed": 1.75}, {"member": "cell 5, site 106 (GaZn3)", "r²SCAN": 1.82, "HSE06": 1.84, "DD-PBE0": 1.85, "HISS": 1.95, "HSE06, relaxed": 1.84}, {"member": "cell 5, site 132 (InGaZn2)", "r²SCAN": 2.38, "HSE06": 2.48, "DD-PBE0": 2.52, "HISS": 2.72, "HSE06, relaxed": 2.48}, {"member": "cell 6, site 73 (Ga2Zn2)", "r²SCAN": 2.24, "HSE06": 2.3, "DD-PBE0": 2.34, "HISS": 2.49}, {"member": "cell 6, site 96 (In3Zn)", "r²SCAN": 1.41, "HSE06": 1.47, "DD-PBE0": 1.48, "HISS": 1.46, "HSE06, relaxed": 1.46}, {"member": "cell 7, site 73 (Zn4)", "r²SCAN": 1.6, "HSE06": 1.64, "DD-PBE0": 1.67, "HISS": 1.75, "HSE06, relaxed": 1.64}, {"member": "cell 8, site 132 (GaZn3)", "r²SCAN": 1.85, "HSE06": 1.89, "DD-PBE0": 1.93, "HISS": 2.07, "HSE06, relaxed": 1.89}, {"member": "cell 8, site 78 (GaZn3)", "r²SCAN": 1.45, "HSE06": 1.51, "DD-PBE0": 1.54, "HISS": 1.62, "HSE06, relaxed": 1.51}], "agreement": {"margin": 0.05, "all methods": {"on_each_member's_sign": {"agree": 18, "disagree": 0}, "on_each_pair's_order": {"agree": 140, "disagree": 2, "too_close_to_tell": 11}}, "HSE06 against r²SCAN": {"on_each_member's_sign": {"agree": 18, "disagree": 0}, "on_each_pair's_order": {"agree": 145, "disagree": 0, "too_close_to_tell": 8}, "mean_difference": 0.0383, "mean_absolute_difference_as_percent_of_the_mean_size": 3.5, "mean_absolute_difference_in_changes_between_members_as_percent_of_their_mean_size": 7.2}, "DD-PBE0 against r²SCAN": {"on_each_member's_sign": {"agree": 18, "disagree": 0}, "on_each_pair's_order": {"agree": 144, "disagree": 1, "too_close_to_tell": 8}, "mean_difference": 0.0489, "mean_absolute_difference_as_percent_of_the_mean_size": 4.6, "mean_absolute_difference_in_changes_between_members_as_percent_of_their_mean_size": 10.3}, "HISS against r²SCAN": {"on_each_member's_sign": {"agree": 18, "disagree": 0}, "on_each_pair's_order": {"agree": 141, "disagree": 2, "too_close_to_tell": 10}, "mean_difference": 0.1, "mean_absolute_difference_as_percent_of_the_mean_size": 9.7, "mean_absolute_difference_in_changes_between_members_as_percent_of_their_mean_size": 24.7}, "HSE06, relaxed against r²SCAN": {"on_each_member's_sign": {"agree": 17, "disagree": 0}, "on_each_pair's_order": {"agree": 128, "disagree": 0, "too_close_to_tell": 8}, "mean_difference": 0.0365, "mean_absolute_difference_as_percent_of_the_mean_size": 3.5, "mean_absolute_difference_in_changes_between_members_as_percent_of_their_mean_size": 7.7}}}, {"quantity": "the barrier of the lowest hop found at charge +1 (from H on metal to a hydroxyl), in eV", "methods_and_checks": ["Plane-wave PAW DFT, in periodic amorphous cells of about 72 metal atoms that a learned potential quenched and r²SCAN relaxed. r²SCAN found the structures, and the hybrids are single points there. DD-PBE0 has 1/ε∞ of exact exchange, and HISS is a double range-separated hybrid. \"HSE06, relaxed\" is no single point, but has each structure converged again in HSE06. At each charge DFT relaxed starting structures about the site, and for a full shell that stayed there a learned potential proposed more. The lowest form at the site was taken, which needn't be the lowest in the cell. Where hops were searched, it then settled, step by step, into any lower minimum that it reaches with its electrons kept, either over less than 0.2 eV or, if that minimum is no hop away, by a way no higher than its lowest hop. Values are for the settled form unless they say otherwise. Only forms with the H on metal were searched, and a hydroxyl beside trapped electrons may lie lower. Further electrons count as the defect's if a metal within 4.2 Å of the H has a good share of them, so their trap may be a new bond beside it. Some starts at −1 moved metals or an O by 1 to 3 Å to make room for one, and how fast such a form arises is unknown. The learned potential followed up only the first round of those starts, and only where that gave a new or lower form. A hop moves an O or H by over 1.5 Å to another site, or changes what an H is bonded to. It keeps any trapped electrons at every minimum and saddle on its way, and in r²SCAN has a barrier back of at least 0.15 eV. Its barrier is r²SCAN's highest saddle over the start, with no zero-point energy or correction for images. Where it has several, those within 0.1 eV of that one were tested too, and some lower ones, as where its prefactor is large. Its rate adds the waiting time over any of them that lengthens the wait by a quarter or more in some method. An untested one may still be the slowest. A rate is along that one way, and counts no time in any minimum but the start. A hop's end may fall further. A single hop may be undone, so these aren't the activation energies of diffusion. A hop is a site's lowest of its sort in r²SCAN, even where the defect would sooner ionise. A site has no value where none of that sort was converged, and may have none where its search suggests a lower one, so those that have one needn't be typical. Nor has it one in a method in which the hop is shallow, with a filled level at its start or a counted saddle over the conduction edge or within 0.3 eV of it. Against the RPA at the same structures, 36 barriers of defects with H were on average 12% lower in r²SCAN, and 7 to 8% in HSE06 and DD-PBE0, while HISS's scattered by 12%. For 24 of bare vacancies, the root mean square difference was 5% in HSE06 and DD-PBE0, 10% in r²SCAN and 14% in HISS. Converged again in cells eight times as large, in r²SCAN at the lower cutoff, 61 barriers moved by 0.10 eV (root mean square; 12% of their mean), and most where the defect rearranges the film widely. Nine more had saddles whose filled level lay over r²SCAN's conduction edge or within 0.3 eV of it, and at least four of those ionised. Even with their electrons kept at the defect, the nine fell by 25% on average (17% in HSE06 at those structures), and two by over 75%. We found no measured barrier or rate that is known to be this defect's, so these values are unchecked. Models of films' anneals and transistors' drift that were built on like calculations have missed their tests against measurements."], "members": [{"member": "cell 1, site 138 (Ga2Zn2)", "r²SCAN": 1.52, "HSE06": 1.57, "DD-PBE0": 1.62, "HISS": 1.78, "HSE06, relaxed": 1.57}, {"member": "cell 1, site 139 (InGaZn)", "r²SCAN": 1.05, "HSE06": 1.18, "DD-PBE0": 1.24, "HISS": 1.42, "HSE06, relaxed": 1.17}, {"member": "cell 1, site 88 (Ga2Zn)", "r²SCAN": 1.0, "HSE06": 1.08, "DD-PBE0": 1.15, "HISS": 1.4, "HSE06, relaxed": 1.08}, {"member": "cell 2, site 127 (GaZn3)", "r²SCAN": 1.28, "HSE06": 1.39, "DD-PBE0": 1.46, "HISS": 1.63, "HSE06, relaxed": 1.39}, {"member": "cell 2, site 146 (GaZn2)", "r²SCAN": 0.67, "HSE06": 0.72, "DD-PBE0": 0.76, "HISS": 0.86, "HSE06, relaxed": 0.72}, {"member": "cell 2, site 80 (InGaZn2)", "r²SCAN": 1.72, "HSE06": 1.86, "DD-PBE0": 1.94, "HISS": 2.2, "HSE06, relaxed": 1.85}, {"member": "cell 3, site 112 (GaZn3)", "r²SCAN": 1.56, "HSE06": 1.7, "DD-PBE0": 1.77, "HISS": 1.96, "HSE06, relaxed": 1.69}, {"member": "cell 3, site 120 (GaZn3)", "r²SCAN": 0.86, "HSE06": 0.93, "DD-PBE0": 0.99, "HISS": 1.16, "HSE06, relaxed": 0.93}, {"member": "cell 3, site 127 (InZn2)", "r²SCAN": 0.86, "HSE06": 0.91, "DD-PBE0": 0.97, "HISS": 1.12, "HSE06, relaxed": 0.91}, {"member": "cell 4, site 108 (InGa2Zn)", "r²SCAN": 1.14, "HSE06": 1.18, "DD-PBE0": 1.24, "HISS": 1.44, "HSE06, relaxed": 1.17}, {"member": "cell 4, site 70 (Ga2Zn2)", "note": "Its defect led to a lower form of the cell.", "r²SCAN": 1.36, "HSE06": 1.46, "DD-PBE0": 1.53, "HISS": 1.71, "HSE06, relaxed": 1.47}, {"member": "cell 4, site 91 (In2GaZn)", "r²SCAN": 0.58, "HSE06": 0.61, "DD-PBE0": 0.66, "HISS": 0.84, "HSE06, relaxed": 0.63}, {"member": "cell 5, site 100 (GaZn3)", "r²SCAN": 1.44, "HSE06": 1.54, "DD-PBE0": 1.6, "HISS": 1.73, "HSE06, relaxed": 1.54}, {"member": "cell 5, site 106 (GaZn3)", "r²SCAN": 1.3, "HSE06": 1.38, "DD-PBE0": 1.45, "HISS": 1.65, "HSE06, relaxed": 1.38}, {"member": "cell 5, site 132 (InGaZn2)", "r²SCAN": 1.09, "HSE06": 1.13, "DD-PBE0": 1.18, "HISS": 1.37, "HSE06, relaxed": 1.13}, {"member": "cell 6, site 124 (GaZn2)", "r²SCAN": 1.27, "HSE06": 1.31, "DD-PBE0": 1.35, "HISS": 1.49, "HSE06, relaxed": 1.31}, {"member": "cell 6, site 73 (Ga2Zn2)", "r²SCAN": 1.41, "HSE06": 1.45, "DD-PBE0": 1.5, "HISS": 1.7, "HSE06, relaxed": 1.45}, {"member": "cell 6, site 96 (In3Zn)", "r²SCAN": 0.94, "HSE06": 1.0, "DD-PBE0": 1.04, "HISS": 1.21, "HSE06, relaxed": 1.0}, {"member": "cell 7, site 102 (GaZn3)", "r²SCAN": 0.92, "HSE06": 0.98, "DD-PBE0": 1.02, "HISS": 1.15, "HSE06, relaxed": 0.98}, {"member": "cell 7, site 73 (Zn4)", "r²SCAN": 1.59, "HSE06": 1.74, "DD-PBE0": 1.84, "HISS": 2.16, "HSE06, relaxed": 1.74}, {"member": "cell 7, site 91 (Zn4)", "r²SCAN": 1.31, "HSE06": 1.44, "DD-PBE0": 1.51, "HISS": 1.74, "HSE06, relaxed": 1.44}, {"member": "cell 8, site 103 (Ga2Zn)", "r²SCAN": 0.99, "HSE06": 1.06, "DD-PBE0": 1.12, "HISS": 1.32, "HSE06, relaxed": 1.06}, {"member": "cell 8, site 132 (GaZn3)", "r²SCAN": 1.14, "HSE06": 1.23, "DD-PBE0": 1.28, "HISS": 1.47, "HSE06, relaxed": 1.22}, {"member": "cell 8, site 78 (GaZn3)", "r²SCAN": 1.29, "HSE06": 1.47, "DD-PBE0": 1.55, "HISS": 1.82, "HSE06, relaxed": 1.47}], "agreement": {"margin": 0.05, "all methods": {"on_each_member's_sign": {"agree": 24, "disagree": 0}, "on_each_pair's_order": {"agree": 229, "disagree": 3, "too_close_to_tell": 44}}, "HSE06 against r²SCAN": {"on_each_member's_sign": {"agree": 24, "disagree": 0}, "on_each_pair's_order": {"agree": 244, "disagree": 0, "too_close_to_tell": 32}, "mean_difference": 0.0846, "mean_absolute_difference_as_percent_of_the_mean_size": 7.2, "mean_absolute_difference_in_changes_between_members_as_percent_of_their_mean_size": 14.2}, "DD-PBE0 against r²SCAN": {"on_each_member's_sign": {"agree": 24, "disagree": 0}, "on_each_pair's_order": {"agree": 239, "disagree": 0, "too_close_to_tell": 37}, "mean_difference": 0.145, "mean_absolute_difference_as_percent_of_the_mean_size": 12.3, "mean_absolute_difference_in_changes_between_members_as_percent_of_their_mean_size": 18.3}, "HISS against r²SCAN": {"on_each_member's_sign": {"agree": 24, "disagree": 0}, "on_each_pair's_order": {"agree": 230, "disagree": 3, "too_close_to_tell": 43}, "mean_difference": 0.335, "mean_absolute_difference_as_percent_of_the_mean_size": 28.4, "mean_absolute_difference_in_changes_between_members_as_percent_of_their_mean_size": 31.2}, "HSE06, relaxed against r²SCAN": {"on_each_member's_sign": {"agree": 24, "disagree": 0}, "on_each_pair's_order": {"agree": 244, "disagree": 0, "too_close_to_tell": 32}, "mean_difference": 0.0837, "mean_absolute_difference_as_percent_of_the_mean_size": 7.1, "mean_absolute_difference_in_changes_between_members_as_percent_of_their_mean_size": 13.5}}}]}